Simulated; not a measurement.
{"property": "capture of carriers at a defect's level", "host": "4H-SiC", "formula": "SiC", "space_group": "P6_3mc", "defect": "Mg on a site of Si next to a vacancy of Si", "symbol": "Mg_Si–v_Si", "level": "(0/-1)", "lies_on": "the quasi-cubic site of Si and the quasi-cubic site of Si", "method": "Every value is calculated by DFT, and not measured, in our plane-wave PAW DFT code. Each is under its method's name: the screened hybrid HSE06; DD-r²SCAN, which is r²SCAN with a share of 1/ε∞ = 0.151 of unscreened exact exchange; the middle-range hybrid HISS; or plain r²SCAN, whose gap is too narrow. The cell has 160 sites, on r²SCAN's lattice, with a shifted 2×2×2 k-mesh and smooth cutoffs centred on 390 eV (HSE06, DD-r²SCAN, HISS and r²SCAN). Each charge's start came from a search of many sites, shapes and spins in r²SCAN and HSE06, on an earlier build. HSE06 relaxed those starts. To find two states that a downhill path joins, one charge's structure is then given the other charge and relaxed. Each method relaxed both states at those spins, and followed each along the line through the minima, with closed shells kept unpolarised. Lower electronic states were searched for at both minima's structures, and not at the other points. The points take a looser SCF tolerance than the default, which moved a test's energy by under 0.2 meV. Where the carrier leaves its orbital on the defect, the difference of the two curves is extended as a straight line. Levels have Kumagai and Oba's correction (Phys. Rev. B 89, 195205), and count from that method's own band edges. The ions beyond the cell are added, as a second vibration that a point charge displaces, to the relaxation energies, Huang–Rhys factors, light, barriers and cross-sections. Cross-sections follow Alkauskas, Yan and Van de Walle (Phys. Rev. B 90, 075202), on each method's anharmonic curves. All take HSE06's electron–phonon coupling with the bands within 26 meV of the edge, uncorrected for the cell's charge, and a point charge's Sommerfeld factor at HSE06's harmonic mean mass. That analysis is by our own code. There is no spin–orbit coupling, dispersion term, vibrational entropy or narrowing of the gap by vibrations.", "lab_check": {"result": "This kind missed most of the marks that were set before it was compared with measurements. Only its levels passed. The figures are HSE06's, mostly for Si, Ge and GaN, and no gate oxide or silicon nitride was checked.", "levels": "Passed in HSE06 and DD-r²SCAN, and missed in the other two. 55 of 57 were found, and missed by 0.13 eV on average (10% of the gap), and by up to 0.67. DD-r²SCAN's missed by 0.13, HISS's by 0.18 and r²SCAN's by 0.28. Differences within a host missed by 0.14 eV, which is 90% of their mean size, though those over 0.2 eV had the right sign in 93% of pairs. The only three in oxides (Ga₂O₃ and ZnO) were all about 0.4 eV too shallow (34 to 71% of their depth). HSE06's gaps of GaN and AlN are 8% too narrow, and the other hybrids' 5 to 16% too wide. Oxides' gaps may be further off.", "relaxation_energies": "Missed. 20 were too large by 0.17 eV on average (53% of the measured mean), as an offset and not a factor, and the other hybrids' were larger still. In GaN about 0.07 eV of that comes from how the measured ones are defined. Changes within a host were good to 28%, and those over 0.1 eV had the right sign in 96% of pairs. Ten phonon energies were 37% too low, largely as they leave out the ions beyond the cell.", "light": "Missed. All 16 energies were too low, by 0.45 eV on average (17%; DD-r²SCAN's missed by 12% and HISS's by 11%) and by up to 1.3 in ZnO, though changes over 0.2 eV within a host all had the right sign. Ten widths in GaN were within 11% on average, but their order was unreliable.", "cross_sections": "Missed badly. 30 of 44 got a value. The 16 that release under three times their relaxation energy were off by a median factor of 10, and by up to 10⁵. The other 14 were off by a median factor of about 6,000, and by up to 10¹⁰ or more, nearly all too low, as were all 7 at attractive centres.", "barriers": "Missed. The cross-sections' own had a value for only 11, which missed by 0.02 eV on average, or as much as their size. Of the 16 classical barriers on the curves, 8 were under 0.1 eV, and the rest were 0.12 to 2.3 eV. So a high barrier or a small cross-section here doesn't show that the real capture is slow."}, "known_error": "A random sample, of 69 levels of 25 defects, was repeated in HSE06 in a cell about twice as large, at one k-point. In gaps over 2 eV the levels moved by 0.3% of the gap on average, the relaxation energies by 1.5% of their mean and the barriers by 5% of theirs. In narrower gaps those were 1.3%, 7% and 27%, the last mostly in a few cases. Cross-sections typically moved under twofold, but at worst by over 10⁵ (in Ge). By the later, fuller set of those repeats, about one in nine distances between the minima, and one in seven Huang–Rhys factors, moved by 10% or more. Searching 26 crossings in all coordinates changed their barriers by about 20% of their mean, and lowered 5 by over 0.1 eV. In a small cell, VASP's HSE06 repeated 172 sums of the two relaxation energies to 0.3% of their mean in the wider gaps, and to 0.5% in the narrower. In one more it ended in another electronic state, and was 55% higher. A barrier that rests on an extended curve is rough. Searching 61 defects again, with three times the random moves, found a lower state at 7 of their 183 stable charges (4%).", "definitions": "Q is the mass-weighted distance along the straight line from the higher charge's minimum (x = 0) to the lower's (x = 1). A charge's relaxation energy is its energy at the other's structure above its own minimum. Its phonon energy is from the cell's curvature along Q about that minimum, and its Huang–Rhys factor counts the phonons in its relaxation. A barrier on the curves is the least classical energy at which the two states meet, with the carrier at its band's edge. Tunnelling or a crossing off the line can make a real activation energy far lower, and a repulsive centre's field adds to it. Marcus's is (released − λ)²/4λ, for the mean relaxation energy λ, where the two are within twofold. A capture is inverted if it releases more than the final charge's relaxation energy. Light's energies are vertical ones, between the level and that band's edge. They're given where they lie in the gap and both charges keep the carrier on the defect, and don't show that it glows. A width is at half height, for a Gaussian. It takes one vibration along the line for all those in the cell, and so is narrower than they would give wherever soft and stiff ones both take part. A cross-section is for direct capture by many phonons alone, into one final structure, and is the coefficient over √(3kT/m), with the density-of-states mass. It leaves out capture through excited or hydrogen-like states, other vibrations, Auger capture and light, so a real one can be far larger. The carrier is taken to be in its band, though many oxides trap holes by themselves. A host's atom between the sites, with an empty site beside it, has sometimes just swung aside by about 1 Å, with its bonds whole. A small v is a vacancy.", "notes_with_values_in_HSE06_unless_they_name_another_method": ["Some of these results are doubtful; see the notes after them."], "band_gap_eV": {"HSE06": 3.14, "DD-r²SCAN": 3.5, "HISS": 3.68, "r²SCAN": 2.61}, "level_above_valence_band_eV": {"HSE06": 0.66, "DD-r²SCAN": 0.81, "HISS": 0.88, "r²SCAN": 0.42}, "distance_between_the_minima_u½Å": {"HSE06": 0.9, "DD-r²SCAN": 0.92, "HISS": 1.0, "r²SCAN": 0.72}, "longest_move_of_an_atom_Å": {"HSE06": 0.12, "DD-r²SCAN": 0.12, "HISS": 0.13, "r²SCAN": 0.09}, "part_of_each_relaxation_energy_from_ions_beyond_the_cell_eV": 0.09, "states": [{"charge": 0, "net_spin_μB": 0, "structure_in_HSE06": "One C lies between the sites, with 1 C at 1.66 Å and 2 Si at 1.99 to 2.01 Å. One Mg lies on a 4-fold site of Si, with 4 C at 2.10 to 2.61 Å. A 4-fold site of Si is empty, 1.36 Å from the C and 2.90 Å from the Mg. A 4-fold site of C is empty, 1.01 Å from the C and 1.67 Å from the Mg. The two empty sites are 1.88 Å apart. Those two atoms are 2.61 Å apart.", "relaxation_energy_eV": {"HSE06": 0.31, "DD-r²SCAN": 0.33, "HISS": 0.43, "r²SCAN": 0.19}, "phonon_energy_meV": {"HSE06": 49, "DD-r²SCAN": 51, "HISS": 55, "r²SCAN": 45}, "Huang_Rhys_factor": {"HSE06": 5.2, "DD-r²SCAN": 5.5, "HISS": 7.0, "r²SCAN": 2.9}}, {"charge": -1, "net_spin_μB": 1, "structure_in_HSE06": "One C lies between the sites, with 1 C at 1.66 Å and 2 Si at 1.98 to 2.00 Å. One Mg lies on a 4-fold site of Si, with 3 C at 2.07 to 2.13 Å. A 4-fold site of Si is empty, 1.36 Å from the C and 2.99 Å from the Mg. A 4-fold site of C is empty, 1.01 Å from the C and 1.79 Å from the Mg. The two empty sites are 1.88 Å apart. Those two atoms are 2.73 Å apart.", "relaxation_energy_eV": {"HSE06": 0.39, "DD-r²SCAN": 0.42, "HISS": 0.51, "r²SCAN": 0.27}, "phonon_energy_meV": {"HSE06": 57, "DD-r²SCAN": 59, "HISS": 61, "r²SCAN": 56}, "Huang_Rhys_factor": {"HSE06": 6.0, "DD-r²SCAN": 6.4, "HISS": 7.6, "r²SCAN": 4.1}}], "electron_capture": {"reaction": "Mg_Si–v_Si(0) + e⁻ → Mg_Si–v_Si(-1)", "centre": "neutral", "energy_released_eV": {"HSE06": 2.48, "DD-r²SCAN": 2.69, "HISS": 2.81, "r²SCAN": 2.19}, "barrier_rests_on_an_extended_curve_in": "HSE06, DD-r²SCAN, HISS and r²SCAN", "barrier_on_the_curves_eV": {"HSE06": "over 2.5", "DD-r²SCAN": "over 2.5", "r²SCAN": "over 2.5"}, "Marcus's_barrier_eV": {"HSE06": "over 2.5", "DD-r²SCAN": "over 2.5", "HISS": "over 2.5", "r²SCAN": "over 2.5"}, "emitted_light_eV": {"HSE06": 2.09, "DD-r²SCAN": 2.27, "HISS": 2.3, "r²SCAN": 1.91}, "its_width_at_0_K_eV": {"HSE06": 0.4, "DD-r²SCAN": 0.41, "HISS": 0.45, "r²SCAN": 0.36}, "absorbed_light_that_frees_the_carrier_eV": {"HSE06": 2.79, "DD-r²SCAN": 3.02, "HISS": 3.24, "r²SCAN": 2.37}, "doubts_on_the_cross_section": "In HSE06 the capture releases over three times its relaxation energy, where one vibration gives far too little, and other routes usually take over.", "direct_multiphonon_cross_section_at_300_K_cm²": {"HSE06": "under 1e-24", "DD-r²SCAN": "under 1e-24", "HISS": "under 1e-24", "r²SCAN": "under 1e-24"}, "in_HSE06": {"coupling_eV_per_u½Å": 0.013, "coupling_taken_at": "Mg_Si–v_Si(-1)", "Sommerfeld_factor_at_300_K": 1.0}}, "hole_capture": {"reaction": "Mg_Si–v_Si(-1) + h⁺ → Mg_Si–v_Si(0)", "centre": "attractive", "energy_released_eV": {"HSE06": 0.66, "DD-r²SCAN": 0.81, "HISS": 0.88, "r²SCAN": 0.42}, "barrier_rests_on_an_extended_curve_in": "HSE06, DD-r²SCAN, HISS and r²SCAN", "Marcus's_barrier_eV": {"HSE06": 0.07, "DD-r²SCAN": 0.13, "HISS": 0.09, "r²SCAN": 0.04}, "emitted_light_eV": {"HSE06": 0.35, "DD-r²SCAN": 0.48, "HISS": 0.44, "r²SCAN": 0.23}, "its_width_at_0_K_eV": {"DD-r²SCAN": 0.33}, "absorbed_light_that_frees_the_carrier_eV": {"HSE06": 1.05, "DD-r²SCAN": 1.23, "HISS": 1.38, "r²SCAN": 0.69}, "doubts_on_the_cross_section": "With the coupling at Mg_Si–v_Si(-1) instead, HSE06 gives 1.1e-14 cm². A value over 2.6e-14 cm² passes what s-wave scattering allows at 300 K, so it only shows that the capture is very fast.", "direct_multiphonon_cross_section_at_300_K_cm²": {"HSE06": 1.2e-13, "DD-r²SCAN": 3.4e-14, "HISS": 9.2e-14, "r²SCAN": 1.7e-13}, "its_range_among_the_hybrids_in_decades": 0.5, "in_HSE06": {"coupling_eV_per_u½Å": 0.13, "coupling_taken_at": "Mg_Si–v_Si(0)", "Sommerfeld_factor_at_300_K": 13.0, "coefficient_at_300_K_cm³_per_s": 1.1e-06, "cross_section_cm²": {"150 K": 2.1e-13, "450 K": 1e-13}, "its_activation_energy_near_300_K_eV": -0.02}}, "agreement_between_methods": {"the_level_lies": {"in the gap's lower half": "HSE06, DD-r²SCAN, HISS and r²SCAN"}, "the_lower_barrier_on_the_curves_is": {"the hole's": "HSE06, DD-r²SCAN, HISS and r²SCAN"}, "the_electron's_capture_is": {"inverted": "HSE06, DD-r²SCAN, HISS and r²SCAN"}, "the_hole's_capture_is": {"inverted": "HSE06, DD-r²SCAN, HISS and r²SCAN"}, "range_of_λ_among_the_hybrids_as_percent_of_its_mean": 31}, "atoms_in_HSE06": {"orbital_that_takes_the_carrier": "By Löwdin's projections at x = 0.5 and one k-point, which can make like atoms differ, it has 44% on C7 (mostly p), 8% on C6 (mostly p), 6% on C9 (mostly p) and 6% on C3 (mostly p), and 8% on the half of the atoms that is furthest from the defect.", "bonds_and_near_distances_that_change_most_Å_from_0_to_-1": ["C7–Mg1 2.185 → 2.067", "C1–Mg1 2.613 → 2.731", "Si4–C7 1.862 → 1.814", "C7–Si3 1.848 → 1.803", "C7–Si5 1.852 → 1.821", "C8–Si3 1.872 → 1.898"], "shortest_distances_between_a_vacancy's_neighbours_Å": ["C–C 1.66 → 1.66 (3.08 in the perfect crystal)", "C–C 3.05 → 3.07 (3.08 in the perfect crystal)", "C–C 3.07 → 3.07 (3.08 in the perfect crystal)", "C–C 3.19 → 3.21 (3.08 in the perfect crystal)", "C–C 3.23 → 3.23 (3.08 in the perfect crystal)", "C–C 3.47 → 3.48 (3.08 in the perfect crystal)"], "columns": "atom | place at x = 0, in Å from the defect's middle | move to x = 1, in Å | moments at x = 0 and 1, in μB | Bader charges likewise", "nearest_atoms": ["C1 | -0.81 0.34 -0.35 | 0.00 0.00 0.00 | -0.47 -0.49 | -1.49 -1.47", "Mg1 | 1.19 -1.22 0.27 | 0.10 -0.04 0.03 | -0.09 -0.03 | 1.63 1.64", "C2 | -1.62 1.79 -0.36 | 0.00 0.01 0.00 | -0.02 -0.01 | -1.90 -1.93", "Si1 | -0.27 -0.28 -2.18 | 0.01 0.00 0.01 | -0.04 -0.03 | 2.73 2.73", "Si2 | -1.84 -1.20 0.39 | 0.01 0.00 0.00 | -0.03 -0.03 | 2.76 2.76", "C3 | 1.35 -1.32 2.36 | -0.01 -0.02 0.02 | -0.06 -0.01 | -2.83 -2.89", "C4 | 1.53 2.30 -0.36 | 0.02 0.00 0.00 | 0.56 0.56 | -2.24 -2.24", "C5 | -0.18 1.31 2.49 | 0.00 0.00 0.00 | 0.56 0.56 | -2.25 -2.26", "C6 | 1.38 -3.26 -0.33 | -0.01 -0.03 0.00 | -0.05 0.00 | -2.83 -2.88", "C7 | 3.10 -0.34 -0.34 | -0.06 -0.01 0.01 | -0.42 -0.01 | -2.47 -2.90", "Si3 | 2.91 1.34 0.39 | 0.03 -0.04 -0.04 | 0.01 0.05 | 2.88 2.89", "Si4 | 2.91 -0.43 -2.19 | 0.00 0.01 0.05 | -0.04 0.00 | 2.86 2.87", "Si5 | 4.46 -1.38 0.36 | -0.04 0.04 -0.03 | -0.03 0.00 | 2.87 2.87", "C8 | 2.89 1.33 2.26 | 0.00 0.00 -0.01 | 0.00 0.01 | -2.87 -2.86", "C9 | 4.45 2.22 -0.27 | 0.01 0.03 0.00 | -0.02 0.04 | -2.79 -2.84"]}, "curves_in_HSE06": {"columns": "x | Q in u½Å | the cell's energy in eV above its own minimum, of Mg_Si–v_Si(0) | of Mg_Si–v_Si(-1). Brackets mark a point that the curve leaves out, as one charge's electrons are changing their state there or before it, and a dash one that wasn't obtained.", "points": ["-3.26 | -2.93 | 2.594 | –", "-2.39 | -2.14 | 1.397 | –", "-1.57 | -1.41 | 0.603 | (1.393)", "-0.78 | -0.70 | 0.146 | 0.907", "0.00 | 0.00 | 0.000 | 0.300", "0.25 | 0.22 | 0.014 | 0.170", "0.50 | 0.45 | 0.057 | 0.077", "0.75 | 0.67 | 0.126 | 0.019", "1.00 | 0.90 | 0.218 | 0.000", "1.67 | 1.50 | (0.459) | 0.145", "2.36 | 2.12 | – | 0.608", "3.05 | 2.74 | – | 1.407", "3.77 | 3.39 | – | 2.604"]}, "host_crystal": {"primitive_cell_Å": ["3.0779 0.0000 0.0000", "-1.5390 2.6655 0.0000", "0.0000 0.0000 10.0772"], "supercell_matrix": [[0, 4, 0], [2, -1, -1], [-5, -2, 0]], "nearest_image_Å": 12.3, "means_over_directions_in_r²SCAN": {"optical_permittivity": 6.64, "static_permittivity": 10.0, "mean_longitudinal_optical_phonon_meV": 121}, "masses_of_one_band_and_valley_in_HSE06": {"electron": {"density_of_states": 0.35, "harmonic_mean": 0.34}, "hole": {"density_of_states": 1.6, "harmonic_mean": 0.68}}}, "notes_on_the_results": {"notes_with_values_in_HSE06_unless_they_name_another_method": ["This Mg_Si–v_Si(0) lies 0.87 eV above the lowest that was found at that charge, and so is metastable. The level between the two charges' lowest states is at 1.53 eV from the valence band's edge.", "The search for starts, in HSE06 or r²SCAN, met a state well under its own lowest Mg_Si–v_Si(0), at this charge or another, in which the host had rearranged further or another defect had formed. That state wasn't taken as a start.", "Mg_Si–v_Si(0) has opposed moments, and may be a broken-symmetry stand-in for its true spin state.", "The search for starts, in HSE06 or r²SCAN, met a state well under its own lowest Mg_Si–v_Si(-1), at this charge or another, in which the host had rearranged further or another defect had formed. That state wasn't taken as a start.", "Mg_Si–v_Si(-1) has opposed moments, and may be a broken-symmetry stand-in for its true spin state."]}, "run_times": ["HSE06 relaxation and search for lower electronic states in our DFT code, 4 runs (159 atoms): 24 to 42 s each on one H100.", "HSE06 in our DFT code: both charges' relaxations, the points of both curves, and the searches for lower electronic states (159 atoms): 190 s on one H100.", "HSE06 relaxation of the perfect supercell, and band edges in the primitive cell, in our DFT code (160 atoms): 12 s on one H200.", "HSE06 electron–phonon couplings with the band edges in our DFT code (159 atoms): 121 s on one H100.", "DD-r²SCAN in our DFT code: both charges' relaxations, the points of both curves, and the searches for lower electronic states (159 atoms): 217 s on one H100.", "DD-r²SCAN relaxation of the perfect supercell, and band edges in the primitive cell, in our DFT code (160 atoms): 15 s on one H100.", "HISS in our DFT code: both charges' relaxations, the points of both curves, and the searches for lower electronic states (159 atoms): 231 s on one H100.", "HISS relaxation of the perfect supercell, and band edges in the primitive cell, in our DFT code (160 atoms): 33 s on one H200.", "r²SCAN in our DFT code: both charges' relaxations, the points of both curves, and the searches for lower electronic states (159 atoms): 1,061 s on 32 vCPUs (AMD EPYC 9755).", "r²SCAN relaxation of the perfect supercell, and band edges in the primitive cell, in our DFT code (160 atoms): 17 s on 32 vCPUs (AMD EPYC)."]}